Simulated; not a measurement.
{"formula": "C8H10N2", "space_group": "P2_1/c", "property": "effective masses", "method": {"name": "r²SCAN+rVV10 without spin–orbit coupling or phonons, as the bare bands' conductivity masses, averaged over each edge's carriers at 300 K", "program": "The DFT code and BoltzTraP2 26.3.1", "known_error": "We have no test on crystals of molecules, whose masses depend strongly on the functional, and whose real carriers often hop as small polarons."}, "notes": ["A carrier's mass is the harmonic mean over directions.", "The distance to the next band is the least at one k-point, among the states within 0.1 eV of the edge.", "Coordinates of k are in the reciprocal axes of the conventional cell.", "The remaining notes are on the crystal's structure and ground state.", "In a crystal of molecules, the gap in r²SCAN+rVV10 was typically 35 to 45% narrower than by G₀W₀ in our tests."], "structure": {"cell": {"a": 6.477, "b": 6.722, "c": 8.714, "beta": 116.28}, "sites": [["C", "4e", 0.0514, 0.0495, 0.2292], ["C", "4e", 0.2876, 0.0722, 0.359], ["C", "4e", 0.3021, 0.0374, 0.5381], ["C", "4e", 0.4518, 0.5664, 0.8251], ["H", "4e", 0.1871, 0.1412, 0.5589], ["H", "4e", 0.243, 0.6136, 0.0442], ["H", "4e", 0.3351, 0.2275, 0.3524], ["H", "4e", 0.3979, 0.7203, 0.8267], ["H", "4e", 0.4399, 0.5364, 0.6982], ["N", "4e", 0.1379, 0.5314, 0.3717]], "relaxed_in": "r²SCAN+rVV10", "starting_structure": "a measured one from the Crystallography Open Database"}, "values": {"electron_mass_mₑ": 1.9, "electron_masses_by_direction_mₑ": {"at 3° from [101]": 0.79, "at 16° from [10−1]": 5.4, "along b": 10}, "electron_density_of_states_mass_mₑ": 4.4, "effective_density_of_conduction_states_at_300_K_per_cm3": 2.3e+20, "conduction_bottom_at": "near k = (0.08, 0, 0.44)", "distance_to_the_next_conduction_band_eV": 0.0, "hole_mass_mₑ": 1.8, "hole_masses_by_direction_mₑ": {"at 6° from the normal to the ab plane": 1.1, "at 6° from a": 1.7, "along b": 5.2}, "hole_density_of_states_mass_mₑ": 2.0, "effective_density_of_valence_states_at_300_K_per_cm3": 7e+19, "valence_top_at": "zone-boundary point k = (0.5, 0, 0)", "distance_to_the_next_valence_band_eV": 0.07}, "ground_state": {"method": "r²SCAN+rVV10", "program": "dft", "energy_above_hull_meV_per_atom": 176, "magnetic_order": "none"}, "notes_on_the_results": {"notes": ["The remaining notes are on the crystal's structure and ground state.", "Its volume ends 9% smaller than in the measured structure from which it began. The calculation leaves out thermal and zero-point expansion."]}, "run_times": {"this_property": ["r²SCAN+rVV10 single point with band energies, 7 runs (40 atoms, 24 k-points): from 4 s (bands at 1 k-point) to 36 s (bands at 320 k-points) on 16 vCPUs, summing to 1.9 min.", "BoltzTraP2, band interpolation and Boltzmann transport (40 atoms, 8 bands, 577 irreducible k-points): 21 s on 4 vCPUs (Intel Xeon).", "Together these used 31 vCPU-minutes."]}}